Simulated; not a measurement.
{"formula": "Ta3Mn4Al", "space_group": "P4/mmm", "property": "optical response and colour of a metal", "method": {"name": "r²SCAN", "program": "dft", "known_error": "In our tests on 21 metals, its reflectance near 633 nm missed the measured one by 4 percentage points in the median, but by 19 to 28 in copper, TiN and AuAl₂, and in an earlier test by 38 in VN."}, "notes": ["The spectrum is that of independent particles, without local fields or spin–orbit coupling. The free electrons' damping isn't calculated, but taken as 0.1 eV. The transitions between bands are smeared by 0.1 eV, and their lifetimes, which would smooth peaks and dips, are left out.", "A reflectance is a flat surface's at normal incidence, and the colour is that of its mirror reflection in daylight. They and ε are means over polarisations. The film is free-standing and has that mean ε, and the sunlight is AM1.5G. The sphere is far smaller than the wavelength, and a value for a range is a mean over photon energy.", "These are the figures of the magnetic order that is given, and can change much with that order. The plasma energy and colour can be far off if the moments are false.", "The lowest plasmon is taken as the first energy at which ε₁ rises through zero with an ε₂ under 2, or under 5 if that zero is sharp. The strongest peak of energy loss can lie far higher. Over 8 eV ε₁ often grazes zero, so the plasmon can be many eV wide, and another zero could have counted. Its energy hasn't been tested against measurement.", "The remaining notes are on the crystal's structure and ground state.", "r²SCAN can give a metal moments that are too large, or that the real one lacks, and can choose the wrong order.", "r²SCAN's large moments on Mn made several metals' volumes over 5% too large in our tests."], "values": {"unscreened_plasma_energy_of_free_electrons_eV": 3.57, "least_unscreened_plasma_energy_over_polarisations_eV": 1.67, "polarisation_of_plasmon_and_onset": "across c", "lowest_plasmon_eV": 20.7, "interband_onset_eV": null, "reflectance_percent": {"450 nm": 53, "550 nm": 55, "633 nm": 56, "650 nm": 56}, "permittivity_at_633_nm": {"ε1": 7.6, "ε2": 29}, "interband_ε2": {"0.5 eV": 32, "0.75 eV": 30, "1 eV": 32, "1.25 eV": 32, "1.5 eV": 30, "2 eV": 29, "3 eV": 21, "5 eV": 13}, "colour_CIELAB": {"L*": 79, "a*": 1, "b*": 2, "C*": 2}, "sunlight_absorbed_by_an_opaque_piece_percent": 43, "daylight_through_a_10_nm_film_percent": 17, "width_of_hyperbolic_range_eV": 0.0, "absorption_of_a_small_sphere_in_water_um2_per_um3": {"400 to 700 nm": 10, "700 to 1350 nm": 3.7}, "mean_interband_ε2_from_800_to_2500_nm": 31}, "structure": {"cell": {"a": 3.059, "c": 12.466}, "sites": [["Ta", "1a", 0, 0, 0], ["Ta", "2g", 0, 0, 0.2432], ["Mn", "2h", 0.5, 0.5, 0.1227], ["Mn", "2h", 0.5, 0.5, 0.3764], ["Al", "1b", 0, 0, 0.5]], "relaxed_in": "r²SCAN", "starting_structure": "a calculated one from the Alexandria database"}, "ground_state": {"method": "r²SCAN", "program": "dft", "energy_above_hull_meV_per_atom": 68, "magnetic_order": "ferromagnetic"}, "notes_on_the_results": {"notes": ["The free electrons' plasma energy is 3.57 eV (4.2 across c and 1.7 along c). The plasmon is given for light polarised across c, where the crystal conducts best. That polarisation's ε₁ first rises through zero at 0.76 eV, but with an ε₂ of 30 that is too damped to count as a plasmon. The lowest zero that is sharp, or has little loss, is the plasmon at 20.70 eV.", "For light polarised across c, the ε₂ of the transitions between bands is already over 1 at 0.3 eV, the lowest energy that is looked at, so no onset is given. A clear window, in which it stays under 1 just above the plasmon, is looked for only where the plasmon lies under 5 eV.", "The absorption of a small sphere of it in water has no strong, clear peak between 0.5 and 5 eV, but rises to 41 μm² per μm³ by 5 eV. The sphere's plasmon needs ε₁ near −3.5 and a small ε₂.", "From 0.3 eV, the lowest energy that is looked at, to 0.75 eV, ε₁ is negative for one polarisation and positive for another, and that is the widest of several such stretches. But to count as hyperbolic it has to be larger in size than ε₂ in both, and no such range is 0.05 eV wide. Within that stretch it comes nearest at 0.50 eV, where ε is −36 + 42i across c and 34 + 41i along c."]}, "run_times": {"this_property": ["r²SCAN single point with independent-particle optics (8 atoms, 768 k-points, 192-point k-mesh for the optics, 127 bands, k·p interpolation between the k-points, spin-polarised): 2.0 min on 4 vCPUs (AMD EPYC)."]}}